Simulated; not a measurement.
{"material": "amorphous Ge₃₆As₂₉Se₃₅", "family": "infrared chalcogenide glasses", "design": {"base": "Ge", "second": "Se", "second_percent": 35, "third": "As", "third_percent": 29, "fourth": null, "fourth_percent": 0}, "nominal_atomic_percent": {"As": 29.0, "Ge": 36.0, "Se": 35.0}, "method": "A learned potential (a NEP) cooled 6 melts of about 100 atoms (starting temperature 1200 K) at 0.7 K/ps, under 0.3 GPa, and another, PET-MAD, annealed them. r²SCAN+rVV10 then relaxed each glass's atoms and volume at 0 K. The melts were cooled under a load, which was chosen to bring six trial glasses near their measured densities. So fast a quench leaves more disorder than a real glass has, and the composition may really crystallise or unmix. The cells were relaxed in r²SCAN+rVV10 at one k-point, without spin, first by VASP and then more tightly by our DFT code, which moved a cell's atoms by up to 0.58 Å. The density, the neighbours, the spectrum and HSE06's levels are our DFT code's, of the cells as it left them. The moduli, the formation energy and any dielectric constant are VASP's, of the cells as VASP had left them. A cell counts as relaxed if no force is over 0.15 eV/Å. A learned potential proposes how the ions follow a strain or a field, and directions in which it slides are pinned. That can leave one cell's modulus a fifth too high. The moduli are Voigt's averages, an upper bound. Neighbours are counted within 0.4 Å of the sum of their covalent radii but not across four-membered rings, and their means are over the atoms. The mean bond length averages each kind of bond's median. The formation energy is from the elements' crystals and molecules, whose runs had their own cutoff and k-meshes, with no correction. The electrons' responses are plain r²SCAN's. The spectrum is our DFT code's, of independent electrons on a 2×2×2 mesh, with the empty bands raised by HSE06's shift. Tauc's line is fitted where α is 100,000 to 400,000 per cm. The index is at 1550 nm, from that spectrum alone. The index leaves out the defects' absorption, below the Tauc gap or under 0.25 eV in r²SCAN. From that cut up to the foot of the range of Tauc's fit, or to 0.2 eV above the cut if that is higher, ε₂ is capped by a curve of Tauc's form, (1 − cut/E)², which is scaled to meet the spectrum there, so that ε₂ falls to zero with no step. That shape is a choice. The index's standard error holds the cut and the cap still. A nearly gapless cell's index can be a fifth from the others'. In plain r²SCAN the mean gap of the cells is 0.69 eV at Γ, but 0.44 eV on the spectrum's mesh, so a gap at Γ can overstate a cell's band gap.", "check_against_measurements": {"summary": "Against measurements on chalcogenide films and glasses, this method's mean error, and its root-mean-square error in a change, were: density 3% low and 4% (32 cases, and 1 with no value); Young's modulus 14% low and 20% (32 cases); index 7% high and 11% (18 cases); dielectric constant κ 4% high and 24% (8 cases, and 2 with no value); Tauc gap 22% low and 29% (27 cases). Over amorphous materials of all sorts, they were 1% high and 2% for 50 bond lengths, and 1% high and 13% for 53 coordination numbers. Between like materials the Tauc gap did no better than predicting no change. There were too few cases to judge dielectric constant κ. No formation energy or thermal conductivity was compared. The check didn't have the cap on the spectrum, or our DFT code's relaxation, spectra and levels, so the errors with those are untested.", "properties": {"density": {"bar": "met", "least_change_taken_as_resolved": "10%"}, "Young's modulus": {"bar": "missed, with an error in a change of 20%, against a bar of 13% and 44% for predicting no change", "least_change_taken_as_resolved": "22%"}, "refractive index": {"bar": "missed, with an error in a change of 11%, against a bar of 3.5% and 22% for predicting no change", "least_change_taken_as_resolved": "13%"}, "mean bond length": {"bar": "missed, with an error in a change of 2.7% among films, against a bar of 2% and 22% for predicting no change", "least_change_taken_as_resolved": "4%"}, "mean coordination number": {"bar": "missed, with an error in a change of 13% (15% among films), against a bar of 10% and 69% for predicting no change", "least_change_taken_as_resolved": "17%"}}, "failed": {"Tauc gap, between like materials": "an error in a change of 29%, against a bar of 9% and 24% for predicting no change"}}, "density_g_per_cm3": {"mean": 4.784, "standard_error": 0.028, "cells": 6}, "youngs_modulus_gpa": null, "refractive_index": {"mean": 3.542, "standard_error": 0.073, "cells": 6}, "static_dielectric_constant": {"mean": 14.28, "standard_error": 0.675, "cells": 2}, "tauc_gap_ev": {"mean": 0.822, "standard_error": 0.086, "cells": 6}, "mean_coordination": {"mean": 3.01, "standard_error": 0.01, "cells": 6}, "mean_bond_length_angstrom": {"mean": 2.456, "standard_error": 0.004, "cells": 6}, "formation_energy_ev_per_atom": {"mean": -0.049, "standard_error": 0.005, "cells": 6}, "reuss_lower_bound_on_youngs_modulus_gpa": null, "neighbours": {"As": {"As": {"number": 1.356, "median_distance_angstrom": 2.479}, "Ge": {"number": 1.454, "median_distance_angstrom": 2.484}, "Se": {"number": 0.247, "median_distance_angstrom": 2.413}}, "Ge": {"As": {"number": 1.171, "median_distance_angstrom": 2.484}, "Ge": {"number": 0.602, "median_distance_angstrom": 2.539}, "Se": {"number": 1.963, "median_distance_angstrom": 2.423}}, "Se": {"As": {"number": 0.205, "median_distance_angstrom": 2.413}, "Ge": {"number": 2.019, "median_distance_angstrom": 2.423}}}, "spectrum": {"note": "Near and below the gap it includes the defect states that so fast a quench leaves. There one cell's transition can dominate, and so coarse a mesh can exaggerate it.", "photon_energy_ev": [0.3, 0.8, 1.3, 1.8, 2.3, 2.8, 3.3, 3.8], "epsilon_2": [0.0, 1.668, 3.208, 5.827, 7.967, 9.585, 10.971, 12.269]}, "each_cells_hse06_gap_between_levels_at_gamma_ev": [0.78, 0.483, 1.304, 1.356, 0.812, 1.082], "hse06_shift_of_the_spectrum_ev": 0.35, "each_cells_refractive_index": [3.727, 3.731, 3.384, 3.334, 3.625, 3.43], "notes_on_the_results": {"why_null": "Values of youngs_modulus_gpa and reuss_lower_bound_on_youngs_modulus_gpa that aren't known to be sound are left out.", "remarks": ["Cell 1 gave no response to a field. As VASP had left it, its ε∞ was very uneven or far too large, as a level in the gap can make it, and is left out.", "Cell 2 gave no response to a field. As VASP had left it, its gap in r²SCAN is under 0.25 eV, which is too narrow for a finite field.", "HSE06's highest filled and lowest empty levels at Γ may be a defect's.", "HSE06's shift is how much further apart it puts the six levels on each side of the gap, on average, than r²SCAN does.", "Tauc's line is fitted to the cells' mean r²SCAN spectrum of independent electrons, raised by HSE06's shift, where α is 100,000 to 400,000 cm⁻¹.", "The cells that have a spectrum have a mean density of 4.784 g/cm³.", "The index depends on the place and the shape of its cut. With a linear ramp from 0.2 eV below the cut to 0.2 eV above it, in place of the cap, it would be 3.655."]}, "run_times": ["melt and quench on a learned NEP in LAMMPS, and an anneal on PET-MAD-S 1.6, 6 runs (97 to 103 atoms): 1,041 to 1,519 s each on 4 vCPUs (AMD EPYC).", "r²SCAN+rVV10 relaxation in our DFT code, 6 runs (97 to 103 atoms): 61 to 162 s each on 8 vCPUs (AMD EPYC).", "r²SCAN optical spectrum and HSE06 levels in our DFT code, 6 runs (97 to 103 atoms): 118 to 374 s each on 16 vCPUs (AMD EPYC, Intel Xeon)."]}